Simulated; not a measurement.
{"step": "CNH* → CN* + H*", "face": "RuAl(100)", "about": "Part of a network of reactions for the thermal atomic layer deposition of RuAl on itself. The slab was cut from the crystal at rev-vdW-DF2's lattice (a = 2.993 Å), and is 8.8 Å thick, with its lowest 57% of atoms held and Al outermost. In rev-vdW-DF2 it had the lowest surface energy of 8 endings of 5 low-index faces that aren't polar, each in its smallest cell, at chemical potentials midway between those of the film's equilibria with its two neighbouring solids. In rev-vdW-DF2's tests of this slab with Cl, CO and an adatom, a finer k-mesh than the energies' moved an energy of adsorption by up to 0.02 eV (0.9%), a wider cell (where the site was the same) by 0.02 eV (0.9%), and more held layers by 0.02 eV (1.2%), where the percentages are of those energies' mean size.", "method": "Plane-wave PAW DFT in our DFT code. rev-vdW-DF2 made the structures and vibrations, from starts that learned potentials proposed, and r²SCAN+rVV10, optB88-vdW and RPBE are single points on those structures. optB88-vdW is close kin to rev-vdW-DF2, so their agreement shows little, and RPBE has no dispersion, so it binds large fragments too weakly. A star marks what is adsorbed. Each fragment is alone in its cell on a clean face, where a film that grows is crowded and rough. Energies are electronic, with no zero-point energy unless they say so. The slab is Al48Ru36, with its lowest 48 atoms held, in a cell of 1.07 nm² by 27.5 Å, with a dipole correction. Its k-mesh is 2×2 shifted for structures and 3×3 for energies, which are extrapolated from a Gaussian smearing of 0.2 eV. Each energy had a search for lower electronic states. rev-vdW-DF2's also tested for a magnet, and the other methods have spin only where it found one. Wavenumbers are with the slab held still, so by the reduced mass the stretch of a bond to one of its atoms is too low, by up to about half where that atom is much the lighter. Reactants and products are each at their lowest found, and apart, from runs that aren't among those timed here. Atoms count as bonded within 1.22 times the sum of their covalent radii plus 0.1 Å, and hollows of different stacking aren't told apart.", "search": "The learned potential PET-MAD began 18 scans and 40 guesses with the bonds half made, and refined the lowest, which it also tried at 24 other places. Another learned potential climbed from 32 copies of the lowest tops. DFT tried 4 of the lowest paths, and a lower one may exist. Moves between sites and conformers are taken to be faster than the step. One calculator jumped between all these structures, which is the likely cause of any warning on its trajectory's energy.", "known_errors": ["Against 15 barriers of small molecules on Ru, Rh, Ir and NiAl, derived from measurements (three are those of functionals that match molecular beams, one of them RPBE), the mean absolute error was 0.41 eV (46% of the mean size) in rev-vdW-DF2, 0.50 (55%) in r²SCAN+rVV10, 0.35 (39%) in optB88-vdW and 0.16 (18%) in RPBE. On average rev-vdW-DF2 put the 7 from the gas 0.56 eV (77%) too low, the 5 splittings on the surface 0.29 eV (31%) too low and the 3 recombinations 0.28 eV (22%) too high. In rev-vdW-DF2, 29 differences between them of over 0.2 eV (0.87 on average) were 58% off, and 86% had the right sign. So rev-vdW-DF2 missed our pass mark (0.2 eV and 25%, with differences under 50% off and 85% right in sign). RPBE met it. Trends between faces are barely tested. No measured case had a halogen, a precursor or a large ligand, or was on Mo or a silicide.", "A random 162 steps were searched again on PET-MAD alone, about three times as hard and from another seed. In rev-vdW-DF2 its top was over 0.1 eV lower (about 14% of a typical barrier) in 24, and that much higher in 11. Only 10 of the lower ones were converged saddles that lead to the products, and those were at most 0.5 eV lower.", "As a test of the program alone, VASP made r²SCAN+rVV10 single points on the same structures for 1099 steps of smaller fragments without spin. Its barriers differed from our DFT code's by a mean 0.004 eV (0.6% of their mean size), and by at most 0.03."], "outcome": "The top is a saddle that was converged on DFT's forces, with a negative curvature along its mode. DFT relaxations from its two sides gave the structures before and after it. Those could stop at 0.05 eV/Å, so either may be a shelf and no true minimum.", "top_above_the_reactants_eV": {"rev-vdW-DF2": 1.39, "r²SCAN+rVV10": 1.36, "optB88-vdW": 1.41, "RPBE": 1.36, "range": "0.05 eV, 4% of their mean size (0.05 eV without RPBE)"}, "reaction_energy_eV": {"rev-vdW-DF2": -0.17, "r²SCAN+rVV10": -0.14, "optB88-vdW": -0.35, "RPBE": -0.57, "range": "0.43 eV, 140% of their mean size (0.21 eV without RPBE)", "signs": "agree"}, "rates": {"about": "By transition-state theory, at kT/h over the highest in free energy of the top and the two sides, with no tunnelling, diffusion or count of equivalent paths. Where two fragments meet, a constant is per site, and is to be multiplied by both coverages. The adsorbate's atoms vibrate harmonically on a rigid slab, with imaginary modes and those under 50 cm⁻¹ raised to that, which understates the entropy of what is loosely bound.", "°C": [200, 300, 400], "forward": {"rev-vdW-DF2_zero_point_change_to_the_top_eV": -0.18, "rev-vdW-DF2_prefactor_over_the_top_at_300_°C_per_s": "3.5e+13", "log10_rate_constant_per_s": {"rev-vdW-DF2": [0.5, 2.9, 4.5], "r²SCAN+rVV10": [0.9, 3.2, 4.8], "optB88-vdW": [0.3, 2.7, 4.4], "RPBE": [0.9, 3.2, 4.8], "range": [0.6, 0.5, 0.4], "range_without_RPBE": [0.6, 0.5, 0.4]}}, "backward": {"rev-vdW-DF2_zero_point_change_to_the_top_eV": -0.04, "rev-vdW-DF2_prefactor_over_the_top_at_300_°C_per_s": "5.9e+11", "log10_rate_constant_per_s": {"rev-vdW-DF2": [-4.4, -1.6, 0.4], "r²SCAN+rVV10": [-3.7, -1.0, 0.9], "optB88-vdW": [-6.6, -3.4, -1.1], "RPBE": [-8.4, -4.9, -2.4], "range": [4.7, 3.9, 3.3], "range_without_RPBE": [2.9, 2.4, 2.0]}}}, "in_rev-vdW-DF2": {"apart": {"CNH*": "C to 4 Al and 1 Ru; N to 2 Al", "CN*": "C to 1 Al", "H*": "H to 1 Al"}, "along_the_path": {"before": {"eV_against_the_top_on_the_structures_mesh": -0.25, "parting_N2–H3_Å": 1.07, "bonded": "C to 3 Al and 1 Ru"}, "top": {"eV_against_the_top_on_the_structures_mesh": 0.0, "parting_N2–H3_Å": 1.46, "bonded": "C to 3 Al and 1 Ru; H to 1 Al"}, "after": {"eV_against_the_top_on_the_structures_mesh": -1.16, "parting_N2–H3_Å": 3.28, "bonded": "C to 3 Al and 1 Ru; N to 1 Al; H to 1 Al"}}, "at_the_top": {"bonds_to_the_slab_Å": {"C1–Al(s)": [2.03, 2.42, 2.43], "C1–Ru(s)": [2.09], "H3–Al(s)": [1.77]}, "own_bonds_Å": {"C1–N2": 1.25}, "bader_charge_e": -1.67, "bader_charges_e": {"C1": -0.28, "N2": -1.03, "H3": -0.36}, "work_function_eV": {"clean": 3.36, "with_it": 3.99}, "d_band_centre_of_the_bonded_atoms_when_clean_eV": -1.24, "largest_move_of_a_slab_atom_Å": 0.21, "wavenumbers_cm-1": "993i 101 266 321 376 582 642 1342 1634", "structure_Å": "C1 0.00 0.00 0.93; N2 0.12 -0.56 2.04; H3 0.40 -1.98 1.85; Ru(s) 0.07 -0.36 -1.13; Al(s) -0.36 1.82 0.11; Al(s) 2.24 0.06 0.00; Al(s) -2.09 -0.80 0.00; Al(s) 0.51 -2.54 0.18"}}, "run_times": ["a search for a fragment's poses with the learned potential PET-MAD (87 atoms): 173 s on 16 vCPUs (AMD EPYC).", "a search for a step's saddles with the learned potential PET-MAD (87 atoms): 799 s on 16 vCPUs (AMD EPYC).", "rev-vdW-DF2 search for a saddle and its ends in our DFT code, with the learned potential PET-MAD choosing the steps, 2 runs (87 atoms): 384 to 1,292 s each on 16 vCPUs (AMD EPYC).", "rev-vdW-DF2 relaxation of a slab in our DFT code (84 atoms): 28 s on 16 vCPUs (AMD EPYC).", "rev-vdW-DF2 single point on a slab in our DFT code, with a search for lower electronic states, 3 runs (84 to 87 atoms): 16 to 345 s each on 16 vCPUs (AMD EPYC).", "r²SCAN+rVV10 single point on a slab in our DFT code, with a search for lower electronic states, 2 runs (84 to 87 atoms): 105 to 160 s each on 16 vCPUs (AMD EPYC).", "optB88-vdW single point on a slab in our DFT code, with a search for lower electronic states, 2 runs (84 to 87 atoms): 30 to 64 s each on 16 vCPUs (AMD EPYC).", "RPBE single point on a slab in our DFT code, with a search for lower electronic states, 2 runs (84 to 87 atoms): 25 to 47 s each on 16 vCPUs (AMD EPYC).", "searches for saddles and their ends with a learned potential, and not DFT (87 atoms): 6 s on one shared H100.", "rev-vdW-DF2 force constants of an adsorbate by finite differences in our DFT code (87 atoms): 310 s on 16 vCPUs (AMD EPYC)."]}